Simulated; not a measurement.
{"film": "amorphous In–Ga–Zn oxide (In:Ga:Zn = 4:1:1)", "defect": "one added H", "method": "Plane-wave PAW DFT in VASP 6.6.1, with the potentials In_d, Ga_d_GW, Zn, O and H, at 450 eV, in a periodic amorphous cell of about 72 metal atoms, made self-consistent at the one k-point (¼, ¼, ¼). Each run begins with a rough one in PBEsol, which in a charged cell gives a BRMIX warning, as it starts from neutral atoms. Every run is a single point at a structure that r²SCAN relaxed in our DFT code, in a cell that a learned potential had quenched. A defect's structure is a minimum from a search about one site. It needn't be the lowest there, nor its charge the stable one. The cell has one defect for about 100 O, and a uniform background cancels any charge. Its O are matched to the perfect film's by the least movement, which also names any vacant site, and a distance from the defect is from the nearest of that site and its H. r²SCAN and LAK are meta-GGAs, and HSE06 is a screened hybrid. A quadrupole coupling, as NMR sees it, is C_Q = eQV_zz/h, where V_zz is the largest principal value in size of the electric field gradient at the nucleus, with the atoms at rest and no spin. η is that tensor's asymmetry, from 0 to 1, and near 1 the sign of C_Q means little. Q is 2.85783 for ²H, −25.58 for ¹⁷O, 772 for ¹¹⁵In, 107 for ⁷¹Ga and 122 for ⁶⁷Zn, in mb (Pyykkö, Mol. Phys. 116, 1328, 2018), the last good to 8%. The cores are frozen, so their polarisation is left out. The atoms described are any H, any hydroxyl's O, the nearest metal to any H on metal and, where electrons are trapped, the nearby metal or pair of metals whose spheres gain most s electrons in r²SCAN. Beside an H, those must also match the metals that hold the electrons in our DFT code. If that leaves no O or no metal, the most changed one is added, which is that within 4 Å whose 1s level the defect moves most, up or down. In, Ga and Zn count as bonded to O within 2.65, 2.35 and 2.5 Å, and to H within 2.45, 2.2 and 2.25, and H to O within 1.3.", "film's_making": "The film is modelled by 7 cubic, periodic and stoichiometric cells of 174 atoms, with no surface and no hydrogen of their own. A learned potential cooled each from a melt, at 10 K/ps from 1,900 to 700 K, at no pressure. 1 more of this film's cells was dropped for beginning to crystallise. r²SCAN relaxed the cells to zero pressure, though a cube keeps a shear stress of about 1 GPa, and aged them: it put a vacancy (neutral, and +2) or a proton at each O, or a hydride beside each metal atom, relaxed, undid that and relaxed again, and kept any form that was over 0.04 eV lower with no O–O or metal–metal bond. A wider search can still find lower ones. A sputtered or ALD film isn't made so, and its structure may differ.", "known_errors": "Against PySCF's r²SCAN with all electrons in 11 small molecules, the gradients at In, Ga and Zn were on average 10 to 12% too small with the usual potentials, and 2 to 4% with semicore ones, which free the next s and p shells. With either they were about 4% too small at O, and 3% too large at H. In four cells of amorphous InGaZnO₄, semicore potentials raised In's by 10%, Ga's by 9% and Zn's by 4%. No value here is corrected for that. In five defects' cells with the usual potentials, a cutoff of 600 eV or four k-points moved an element's in r²SCAN by under 1% on average. No larger cell was tried, and no second code has repeated a film.", "lab_check": "Against seven measured couplings of Zn, Ga and O in crystalline oxides and hydroxides, r²SCAN's median miss was 20%, which misses our bar of 15%, LAK's 20% and HSE06's 18%. r²SCAN's were 20 to 26% too small at three Ga, 43% at the one Zn, and up to 17% too large at three O. With semicore potentials, which we tried afterwards, its median miss was 18%. We found none at In or H, or in a film.", "series": "Quadrupole couplings: added H atoms in amorphous In–Ga–Zn oxide (In:Ga:Zn = 4:1:1)", "cell": {"name": "cell 7, site 106", "atoms_with_no_defect": "In48 Ga12 Zn12 O102", "side_Å": 13.24, "film's_density_g/cm³": 6.37}, "charge": "+1", "hydrogen_is": "a hydroxyl", "atoms_within_4_Å_of_the_defect_or_described_below,_by_their_numbers_in_this_cell,_xyz_in_Å": "H 174: 0.00 0.00 0.00; O 137: -0.61 -0.59 -0.49; O 161: 1.70 0.22 0.24; In 21: 1.40 -1.86 -0.34; In 18: -2.10 1.07 -1.04; O 98: -0.31 1.42 -2.20; In 6: -1.76 -1.92 0.67; O 79: -1.18 -0.81 2.32; Ga 59: 2.25 0.71 -1.52; Ga 54: 1.90 1.25 1.71; O 109: 1.61 -0.85 -2.20; In 0: -0.26 -0.65 -3.14; O 106: -2.04 2.55 0.48; O 77: -0.04 -3.34 0.08; O 136: -3.34 -0.53 0.00; O 88: 1.84 -2.30 1.81; O 159: -2.30 -0.66 -2.60; In 42: 0.53 -1.31 3.42; O 93: 1.14 2.95 1.92; O 163: 1.43 0.65 3.39; O 138: 2.30 2.48 -1.80", "about_this_form": ["The film doesn't go back once this defect is undone, so its changes include a lasting rearrangement."], "nuclei": [{"nucleus": "²H of atom 174", "is": "a hydroxyl's H", "neighbours_(and_how_many_O_each_metal_has)": "nearest O at 0.980 and 1.73 Å; its O has In at 2.11 Å (6 O), In at 2.29 Å (6 O), In at 2.38 Å (6 O)", "C_Q_MHz": {"r²SCAN": 0.242, "LAK": 0.24, "HSE06": 0.244}, "η": {"r²SCAN": 0.08, "LAK": 0.08, "HSE06": 0.08}}, {"nucleus": "¹⁷O of atom 137", "is": "a hydroxyl's O", "neighbours_(and_how_many_O_each_metal_has)": "In at 2.11 Å (6 O), In at 2.29 Å (6 O), In at 2.38 Å (6 O); H at 0.980 Å", "from_the_defect_Å": 0.98, "in_the_perfect_film": "In at 2.07 Å (6 O), In at 2.16 Å (6 O), In at 2.23 Å (6 O), In at 2.41 Å (6 O)", "moved_from_there_Å": 0.17, "in_the_perfect_film_in_r²SCAN": {"C_Q_MHz": 2.5, "η": 0.56}, "C_Q_MHz": {"r²SCAN": -5.21, "LAK": -5.55, "HSE06": -5.16}, "η": {"r²SCAN": 0.53, "LAK": 0.48, "HSE06": 0.55}}, {"nucleus": "¹¹⁵In of atom 6", "is": "the most changed metal within 4 Å", "neighbours": "O at 2.07, 2.11, 2.22, 2.22, 2.26 and 2.30 Å; nearest metal Ga at 3.06 Å", "from_the_defect_Å": 2.69, "in_the_perfect_film": "O at 2.07, 2.10, 2.16, 2.25, 2.25 and 2.32 Å; nearest metal Ga at 3.04 Å", "moved_from_there_Å": 0.14, "in_the_perfect_film_in_r²SCAN": {"C_Q_MHz": 132, "η": 0.26}, "C_Q_MHz": {"r²SCAN": 141, "LAK": 139, "HSE06": 147}, "η": {"r²SCAN": 0.8, "LAK": 0.81, "HSE06": 0.83}}], "other_atoms_within_4_Å": {"columns": "the atom (and its neighbours), its distance from the defect in Å, C_Q in MHz in the perfect film in r²SCAN, the same here in r²SCAN, LAK and HSE06, and η here in r²SCAN", "rows": ["O 161 (InGa2, was In2Ga2) 1.73 -3.80 4.21 3.97 4.41 0.86", "In 21 (6 O) 2.35 168 -205 -202 -216 0.22", "In 18 (6 O) 2.58 136 -47 -47 -52 0.69", "O 98 (In3) 2.64 5.35 5.01 4.68 5.29 0.64", "O 79 (In3) 2.72 5.63 5.77 5.34 6.06 0.12", "Ga 59 (4 O) 2.81 -33.1 -29.4 -29.6 -30.6 0.23", "Ga 54 (4 O) 2.85 -17.9 16.9 16.9 17.6 0.87", "O 109 (In2Ga) 2.86 3.83 4.29 4.10 4.40 0.15", "In 0 (6 O) 3.22 -183 -240 -238 -251 0.37", "O 106 (In3) 3.30 5.86 5.76 -5.31 6.10 1.00", "O 77 (In3Zn) 3.34 -1.56 1.28 1.23 1.37 0.39", "O 136 (In4) 3.38 1.60 -1.41 -1.36 -1.45 0.53", "O 88 (In4) 3.46 -1.97 -1.75 -1.64 -1.88 0.80", "O 159 (In4) 3.53 1.95 -2.31 -2.10 -2.44 0.47", "In 42 (6 O) 3.70 -223 -208 -207 -220 0.69", "O 93 (In3Ga) 3.70 3.22 2.95 2.75 3.05 0.78", "O 163 (In2GaZn) 3.74 3.52 3.67 3.46 3.83 0.47", "O 138 (In2Ga) 3.83 5.39 5.39 4.93 5.66 0.37"]}, "run_times": ["r²SCAN ground state, with core levels and field gradients, in VASP, 2 runs (174 to 175 atoms): 529 to 791 s each on 16 vCPUs (AMD EPYC, Intel Xeon).", "LAK ground state, with core levels and field gradients, in VASP (175 atoms): 524 s on 16 vCPUs (AMD EPYC).", "HSE06 ground state, with core levels and field gradients, in VASP (175 atoms): 3,409 s on 16 vCPUs (Intel Xeon)."]}